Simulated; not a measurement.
{"formula": "Tl2Pb2NpO6", "space_group": "C2/m", "property": "magnetic ground state among collinear orders", "method": {"name": "r²SCAN+U (U = 1 eV on Np)", "program": "dft", "known_error": "Our tests don't give its error for the magnetic order of a compound of Np or Pu, and it can choose the wrong order, or give one to a crystal that really has none."}, "notes": ["The moments are spins alone, and a site's is that within a sphere whose radius is about 0.4 of its atom's shortest bond.", "A label such as O1 counts that element's sites, in the structure's order.", "The values with spin–orbit coupling rest on a further run, with no atom moved and the spins started along c. All the others leave it out. A small change in an actinide's spin doesn't show that the coupling matters little.", "The moments on neptunium are the spins alone, without the orbital moment, which opposes the spin and is usually as large or larger. The real moments on neptunium, and their order, may be quite different, or they may vanish.", "With spin–orbit coupling a gap in r²SCAN+U is usually too narrow, so it needn't be nearer the real one than the gap without."], "caution": "Some of these results are doubtful; see the notes after them.", "values": {"magnetic_order": "ferromagnetic", "kind_of_order_is_decided_in_this_method": false, "net_moment_μB_per_formula_unit": 1.0, "magnetisation_T": 0.052, "site_moments_μB": {"Np": 1.03, "O1": -0.06, "O2": -0.05}, "with_spin_orbit": {"sizes_of_spin_moments_μB": {"Np": 0.96}, "net_spin_moment_μB_per_formula_unit": 0.95}, "without_it_on_the_same_k_points": {"sizes_of_spin_moments_μB": {"Np": 1.03}, "net_spin_moment_μB_per_formula_unit": 1.0}, "list_of_orders": [{"order": "spins opposed in none of the Np–Np pairs at 6.19 Å and all at 6.59 Å", "energy_meV_per_magnetic_atom": -0.2}, {"order": "spins opposed in half of the Np–Np pairs at 6.19 Å and none at 6.59 Å", "energy_meV_per_magnetic_atom": 0.0}, {"order": "parallel spins", "energy_meV_per_magnetic_atom": 0}, {"order": "spins opposed in half of the Np–Np pairs at 6.19 Å and all at 6.59 Å", "energy_meV_per_magnetic_atom": 0.1}, {"order": "spins opposed in all of the Np–Np pairs at 6.19 Å and none at 6.59 Å", "energy_meV_per_magnetic_atom": 0.1}]}, "structure": {"cell": {"a": 6.699, "b": 10.413, "c": 6.594, "beta": 104.4}, "sites": [["Tl", "4g", 0, 0.178, 0], ["Pb", "4h", 0, 0.3308, 0.5], ["Np", "2c", 0, 0, 0.5], ["O", "4i", 0.159, 0, 0.2814], ["O", "8j", 0.1864, 0.1525, 0.6596]], "relaxed_in": "r²SCAN+U (U = 1 eV on Np)", "starting_structure": "a calculated one from the Alexandria database"}, "ground_state": {"method": "r²SCAN+U", "program": "dft", "energy_above_hull_meV_per_atom": 71}, "notes_on_the_results": {"notes": ["By their coarse meshes of k-points, the list's energies can be several meV off.", "The lowest orders that were compared lie within 1 meV per magnetic atom of each other, so in this method the crystal would order only below about 10 K, if at all, unless other pairs of spins couple more strongly.", "The magnetic order is undecided, since the lowest states are too close to rank with confidence. One of them has opposed spins and no net moment, and the values are for another.", "No state is clearly lower than this one, of those found from seven collinear starts. The list's distances and energies, per Np, are from rougher runs with fewer k-points, on the structure relaxed from parallel spins. With the full k-points, and relaxed only where that promised a gain, the best other state lies 0.2 meV per Np lower. That is so slight that parallel spins are shown by convention. The gap depends on the order: in r²SCAN+U and on the same k-points, another state, with opposed spins and no net moment, has a gap that is 0.13 eV wider. The list leaves out further states, from +0.4 up.", "The electrons with a U may settle in several states, and this is the lowest that a search found in this cell."]}}